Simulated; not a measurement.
{"formula": "SrCaAu2P2", "space_group": "P-3m1", "property": "relaxed structure and formation energy", "method": {"name": "r²SCAN", "program": "our DFT code", "known_error": "On compounds other than oxides and halides in our tests, it missed measured formation enthalpies by 0.06 eV per atom and volumes by 1.6% on average. Its competing phases and elements may have used any of our builds. Put on one zero, their energies agreed within 0.13 meV per atom in nine of ten, but about one magnetic run in fifty ended in another state."}, "notes": ["A learned potential took the relaxation's first steps, and DFT finished it. No distortion of lower symmetry was looked for, except any that an order of spins or orbitals brings, so the crystal may be unstable against one.", "The values with spin–orbit coupling rest on a further run, with no atom moved. All the others leave it out. In our tests on six compounds, our DFT code and VASP differed by 0.01 eV per atom on average in the coupling's effect on the formation energy.", "The hull is built from a list of measured and predicted phases of these elements, in the same method. Most of those were relaxed by a learned potential and then loosely by DFT, which in a few left the potential's cell as it was.", "In our tests the cohesive energies of 22 transition metals missed by 0.4 eV per atom on average, and a compound carries its elements' errors in proportion.", "The states at the Fermi level are averaged over about 0.1 eV.", "The formation energy is relative to fcc Sr (ferromagnetic in r²SCAN, unlike the real metal; the moments lower that metal by about 8 meV per Sr atom), fcc Ca, fcc Au and black P (measured enthalpies usually start from red P or else from white P, which lies higher).", "Our list of phases has no other structure of this formula, so none was compared."], "values": {"formation_energy_eV_per_atom": -1.033, "energy_above_hull_meV_per_atom": 0, "cohesive_energy_eV_per_atom": 3.95, "band_gap_eV": 0.0, "states_at_fermi_level_per_eV_per_atom": 0.05, "unenhanced_sommerfeld_coefficient_mJ_per_K2_per_mol_of_atoms": 0.11, "density_g_per_cm3": 7.37, "volume_Å3_per_atom": 21.92, "magnetic_order": "none", "formation_energy_with_spin_orbit_eV_per_atom": -1.045, "band_gap_with_spin_orbit_eV": 0.0, "states_at_fermi_level_with_spin_orbit_per_eV_per_atom": 0.05, "dimensions_of_bonding": 3, "is_polar": false, "nearest_neighbours_Å": {"Au–P": 2.49, "Ca–Au": 3.14, "Sr–P": 3.27}, "neighbours": {"Sr": "6 P at 3.27 Å [SrP₆ octahedron, angles 82 to 98°]", "Ca": "6 Au at 3.14 Å and 6 P at 3.18 Å [CaP₆ octahedron, angles 85 to 95°]", "Au": "3 P at 2.49 Å and 3 Ca at 3.14 Å [AuP₃ trigonal plane]", "P": "3 Au at 2.49 Å, 3 Ca at 3.18 Å and 3 Sr at 3.27 Å"}, "shortest_distances_of_other_pairs_Å": {"Sr–Au": 3.3}, "lowest_mixture_of_other_formulas": [{"formula": "CaAuP", "space_group": "P6_3/mmc", "share_of_atoms": 0.5, "formation_energy_eV_per_atom": -1.014, "structure_is_from": "the Materials Project"}, {"formula": "SrAuP", "space_group": "P6_3/mmc", "share_of_atoms": 0.5, "formation_energy_eV_per_atom": -1.051, "structure_is_from": "the Materials Project"}], "energy_above_that_mixture_meV_per_atom": 0}, "structure": {"cell": {"a": 4.303, "c": 8.201}, "sites": [["Sr", "1a", 0, 0, 0], ["Ca", "1b", 0, 0, 0.5], ["Au", "2d", "1/3", "2/3", 0.265], ["P", "2d", "1/3", "2/3", 0.7414]], "relaxed_in": "r²SCAN", "before_relaxation": {"source": "a calculated one from the Open Quantum Materials Database", "space_group": "P-3m1", "cell": {"a": 4.339, "c": 8.234}, "sites": [["Sr", "1a", 0, 0, 0], ["Ca", "1b", 0, 0, 0.5], ["Au", "2d", "1/3", "2/3", 0.2658], ["P", "2d", "1/3", "2/3", 0.7415]]}}, "notes_on_the_results": {"notes": ["Through its 6 P, Sr shares faces with 2 Ca, edges with 6 Sr and 6 Au, and corners with 12 Ca and 6 Au. Through its 6 P, Ca shares faces with 2 Sr, edges with 6 Ca and 6 Au, and corners with 12 Sr and 6 Au. Through its 3 P, Au shares edges with 3 Sr and 3 Ca, and corners with 3 Sr, 3 Ca and 6 Au (Au–P–Au 120°).", "No lower state came from starting with parallel spins.", "It has no gap, as the valence and conduction bands overlap, by at least 0.31 eV.", "With spin–orbit coupling it has no gap, as the valence and conduction bands overlap by at least 0.29 eV. Without it there is none, as they overlap by at least 0.31 eV. The two overlaps come from different k-points, so a change in them needn't all be the coupling's."]}, "run_times": {"relaxation_and_ground_state": ["The learned potential PET-MAD, first guess at the structure, which DFT may not use (6 atoms): 12 s on 4 vCPUs (AMD EPYC).", "Our DFT code, r²SCAN single point, 5 runs (6 atoms): from 7 s (81 k-points, spin-polarised) to 10 s (288 k-points, spin-polarised, light settings) on 4 vCPUs (AMD EPYC), summing to 43 s.", "Our DFT code, r²SCAN relaxation, 2 runs (6 atoms): 11 s (196 k-points, 5 steps) and 13 s (375 k-points, 3 steps) on 4 vCPUs (AMD EPYC).", "Our DFT code, r²SCAN single point with band energies, 3 runs (6 atoms, 405 k-points): from 8 s (bands at 51 k-points) to 12 s (bands at 208 k-points) on 4 vCPUs (AMD EPYC), summing to 29 s.", "Our DFT code, r²SCAN single point with band energies (6 atoms, 405 k-points, bands at 718 k-points): 10 s on 16 vCPUs (AMD EPYC).", "Our DFT code, r²SCAN single point with density of states (6 atoms, 196 k-points, 1,568-point k-mesh for the density of states): 13 s on 4 vCPUs (AMD EPYC).", "Our DFT code, r²SCAN+SOC single point with density of states (6 atoms, 196 k-points, 1,568-point k-mesh for the density of states): 17 s on 16 vCPUs (AMD EPYC).", "Our DFT code, r²SCAN+SOC single point with band energies (6 atoms, 196 k-points, bands at 10 k-points): 16 s on 4 vCPUs (AMD EPYC).", "Together these used 16 vCPU-minutes."]}}